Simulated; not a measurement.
{"formula": "Cu2PdSiTe4", "space_group": "I-42m", "property": "plasma frequency and Fermi velocity", "method": {"name": "r²SCAN+rVV10", "program": "The DFT code and BoltzTraP2 26.3.1", "known_error": "In our tests on 28 metals, its plasma frequencies missed the measured ones by 13% in the median and were mostly too high, most of all in the magnets Fe and FeSn, at 1.7 and 2.6 times the measured."}, "notes": ["BoltzTraP2 interpolated the bands from 288 irreducible k-points. The sums over the Fermi surface are at 300 K, without spin–orbit coupling. The plasma frequency is Drude's, unscreened. All electrons are taken to have one mean free path λ, which isn't calculated. Correlations that make electrons heavier are left out."], "values": {"plasma_frequency_eV": 2.96, "rms_fermi_velocity_1e5_m_per_s": 3.95, "resistivity_times_mean_free_path_1e-16_ohm_m2": 25.0, "lowest_plasma_frequency_eV": 2.91, "highest_plasma_frequency_eV": 2.98, "resistivity_times_mean_free_path_along_best_axis_1e-16_ohm_m2": 24.9, "resistivity_times_mean_free_path_along_worst_axis_1e-16_ohm_m2": 25.2}, "structure": {"cell": {"a": 6.024, "c": 11.351}, "sites": [["Cu", "4d", 0, 0.5, 0.25], ["Pd", "2a", 0, 0, 0], ["Si", "2b", 0, 0, 0.5], ["Te", "8i", 0.2446, 0.2446, 0.3715]], "relaxed_in": "r²SCAN+rVV10", "starting_structure": "a calculated one from the Alexandria database"}, "ground_state": {"method": "r²SCAN+rVV10", "program": "dft", "energy_above_hull_meV_per_atom": 111, "magnetic_order": "none"}, "notes_on_the_results": {"notes": ["The plasma frequency is 2.98 eV in the ab plane and 2.91 along c, with a root mean square of 2.96. On their own k-mesh, these sums have 0.55 states per eV and atom at the Fermi level.", "The resistivity times λ is 24.9 × 10⁻¹⁶ Ω m² in the ab plane and 25.2 along c, with a harmonic mean of 25.0."]}, "run_times": {"this_property": ["r²SCAN+rVV10 single point with band energies (8 atoms, 245 k-points, bands at 46 k-points): 15 s on 4 vCPUs (AMD EPYC).", "r²SCAN+rVV10 single point with band energies, 4 runs (8 atoms, 245 k-points): from 7 s (bands at 100 k-points) to 18 s (bands at 320 k-points) on 16 vCPUs (AMD EPYC), summing to 59 s.", "BoltzTraP2, band interpolation and Boltzmann transport, 3 runs (8 atoms, 4 bands): from 3 s (100 irreducible k-points) to 4 s (46 irreducible k-points) on 4 vCPUs (AMD EPYC), summing to 10 s.", "Together these used 17 vCPU-minutes."]}}